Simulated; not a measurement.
{"formula": "Ag5SbS4", "space_group": "Cmc2_1", "property": "elastic stiffness", "method": {"name": "r²SCAN, from the stresses under small strains with the atoms relaxed, at 0 K", "program": "dft", "known_error": "In our tests of r²SCAN on semiconductors and insulators without moments, the bulk modulus was typically 6% from the measured one (167 crystals), and the shear modulus 4%, mostly too high (57)."}, "notes": ["The values leave out spin–orbit coupling.", "The remaining notes are on the crystal's structure and ground state.", "r²SCAN puts Cu's and Ag's filled d levels too high, so such a compound's gap is typically 0.6 to 1.1 eV too narrow, and can close."], "caution": "Some of these results are doubtful; see the notes after them.", "structure": {"cell": {"a": 7.79, "b": 12.387, "c": 8.811}, "sites": [["Ag", "4a", 0, 0.1426, 0], ["Ag", "8b", 0.1927, 0.0592, 0.3485], ["Ag", "8b", 0.1845, 0.3776, 0.161], ["Sb", "4a", 0, 0.3267, 0.5645], ["S", "4a", 0, 0.0254, 0.6522], ["S", "4a", 0, 0.4843, 0.9713], ["S", "8b", 0.2318, 0.2659, 0.3974]], "relaxed_in": "r²SCAN", "starting_structure": "a measured one from the Crystallography Open Database"}, "values": {"bulk_modulus_GPa": null, "shear_modulus_GPa": null, "young_modulus_GPa": null, "poisson_ratio": null, "elastically_stable": null, "elastic_constants_GPa": null, "density_g_per_cm3": 6.17}, "measured": ["Measured: density 6.2 g/cm³ (stephanite, specific gravity of mineral).", "Measured: density 6.2 g/cm³ (stephanite)."], "ground_state": {"method": "r²SCAN", "program": "dft", "energy_above_hull_meV_per_atom": 8, "magnetic_order": "none"}, "notes_on_the_results": {"notes": ["A strain of about 1% moves atoms by up to 0.25 Å, too far for the stresses to be taken as linear in it, so there are no reliable elastic constants. The crystal is very soft along that motion, or unstable. Atoms of the site Ag2, counting that element's sites in the structure's order, move furthest, one of them roughly along [01−1], under the strain ε₂ = +1%, ε₅ = −1.5% (x along a and y in the plane of a and b).", "A linear fit to the stresses all the same gives, in GPa, C₁₁ = 80.7, C₁₂ = 39.5, C₁₃ = 34.8, C₂₂ = 61.7, C₂₃ = 29.9, C₃₃ = 39.6, C₄₄ = 14.6, C₅₅ = −12.5, C₆₆ = 12.5 (atoms relaxed under strains of about 1%, x along a and y in the plane of a and b). By those the crystal would be mechanically unstable. These numbers may be far off, and don't count as results."]}, "run_times": {"this_property": ["r²SCAN relaxation in a fixed cell for the elastic constants, 6 runs (20 atoms, 48 k-points): from 36 s (5 steps) to 2.0 min (6 steps) on 16 vCPUs, summing to 6.9 min."]}}